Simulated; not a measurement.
{"formula": "RbU2O6", "space_group": "Imma", "property": "band gap", "method": {"name": "HSE06, without phonons or spin–orbit coupling", "program": "dft", "known_error": "We have no test on such magnets, and in our tests on four magnetic dioxides of actinides HSE06 missed the measured gap by 0.3 eV on average."}, "notes": ["Spin–orbit coupling, which is left out, splits a partly filled f shell, and may change this gap markedly.", "Coordinates of k are in the reciprocal axes of the conventional cell.", "The remaining notes are on the crystal's structure and ground state.", "The ground state's moments on uranium are the spins alone, without the orbital moments that spin–orbit coupling brings. The real moments on uranium, and their order, may be quite different, or they may vanish.", "r²SCAN+U can choose the wrong magnetic order, or give one to a crystal that really has none.", "With a U, an order of the f orbitals can distort a crystal far more than it really does."], "structure": {"cell": {"a": 7.847, "b": 7.974, "c": 11.218}, "sites": [["Rb", "4e", 0, 0.25, 0.599], ["U", "4a", 0, 0, 0], ["U", "4c", 0.25, 0.25, 0.25], ["O", "4e", 0, 0.25, 0.3201], ["O", "4e", 0, 0.25, 0.9389], ["O", "16j", 0.1882, 0.0563, 0.1219]], "relaxed_in": "r²SCAN+U (U = 1 eV on uranium)", "starting_structure": "a calculated one from the Alexandria database"}, "values": {"band_gap_eV": 2.87, "gap_type": "direct", "valence_top_at": "zone-boundary point k = (0.5, 0, 0.5)", "conduction_bottom_at": "zone-boundary point k = (0.5, 0, 0.5)", "least_direct_gap_eV": 2.87, "band_gap_with_spin_orbit_eV": null, "sizes_of_the_largest_moments_within_atomic_spheres_μB": {"U": 0.88}}, "ground_state": {"method": "r²SCAN+U", "program": "dft", "energy_above_hull_meV_per_atom": 39, "band_gap_eV": 1.46, "band_gap_with_spin_orbit_eV": 1.13, "magnetic_order": "antiferromagnetic"}, "notes_on_the_results": {"notes": ["The conduction bands are as low at Γ, to within 0.01 eV.", "HSE06 with spin–orbit coupling isn't set up here for magnets. The change that the coupling makes in r²SCAN+U would leave a gap of 2.55 eV, but what it does to this partly filled shell there needn't hold in HSE06.", "The remaining notes are on the crystal's structure and ground state.", "The crystal's relaxation began in space group Fd-3m with 18 atoms in the primitive cell, and didn't keep that symmetry."]}, "run_times": {"this_property": ["HSE06 single point with band energies, 2 runs (18 atoms, 3×3×3 k-mesh, spin-polarised): 4.3 min (bands at 7 k-points) and 4.5 min (bands at 6 k-points) on 16 vCPUs (AMD EPYC).", "PBEsol+U single point, 2 runs (18 atoms, 2×2×2 k-mesh, spin-polarised): 33 to 42 s each on 4 vCPUs (Intel Xeon).", "PBEsol+U search for the lowest filling of the orbitals (18 atoms, 2×2×2 k-mesh, spin-polarised, light settings): 2.5 min on 4 vCPUs (Intel Xeon).", "Together these used 2.6 vCPU-hours."]}}